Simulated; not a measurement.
{"formula": "AmMo2O7F", "space_group": "P2/c", "property": "orbital make-up of the electronic states", "method": {"name": "r²SCAN, with Löwdin's projections of the states", "program": "our DFT code", "known_error": "In our tests on 61 crystals, our DFT code and VASP agreed within 0.05 eV on a centre and 1 point on a share nine times in ten, but another choice of orbitals often changes a share by 10 to 60% of itself, and typically moves a centre by 0.1 eV, or by 0.3 for an early metal's d and 0.7 for a metal's p."}, "notes": ["Our DFT code projects the states on free atoms' orbitals, made orthogonal by Löwdin's method, and our own script averages over energy, so counts and shares are approximate.", "A shell's centre is the mean energy of the middle 80% of its filled states, over all its element's atoms, and its marks are the means around their 10% and 90% points. Its count includes its share of the bonds, so a formally empty shell has one too.", "What a shell has below the lowest energy that is counted, as in the 2s bands of N, O and F, is left out, so its count can be short.", "Energies are from the valence-band top, and states are counted down to −12 eV. A shell may have gaps between its marks, so its centre is a mean and needn't be a level. Weight in a distant band can pull a mark far out, and the centre too.", "In reality the 5f states of Am are much changed by spin–orbit coupling and by correlation, which are left out, so their figures are only a rough guide.", "The shares of the highest filled and the lowest empty state are means over any states that are degenerate with them. Those within 0.3 eV can differ, since a flatter band nearby can outweigh that state.", "The rest of the states lies in shells that aren't named, such as most elements' outer s, or in no orbital, as between the atoms. Most metals' empty p shells aren't projected on, so their neighbours' counts and shares take in part of that weight.", "The d shell of Am is wide enough to take in part of the neighbours' states, so its weight in the filled states can be too high.", "The remaining notes are on the crystal's structure and ground state.", "Nearly all the compounds of Am from which the hull is built are copies of like elements' compounds, so a missing competing phase is likelier than usual.", "A partly filled 5f shell has several states in r²SCAN, and a calculation can end in one that is up to 0.1 eV per atom above the lowest, with another gap and another ranking of the magnetic orders. In our tests against measurement, r²SCAN bound trivalent americium too weakly, by about 0.8 eV for each Am atom, and tetravalent by 0.4. So it can make americium divalent where it really isn't.", "The ground state's moments on americium are the spins alone, without the orbital moments that spin–orbit coupling brings. In trivalent americium, the usual kind, the orbital moment cancels the spin, so americium may really have no moment.", "r²SCAN puts the filled 5f levels of americium too high and the empty ones too low, so the real gap may be much wider than r²SCAN's, as it was by 1.5 to 2 eV in our tests of three dioxides.", "r²SCAN can choose the wrong magnetic order, or give one to a crystal that really has none."], "caution": "The crystal's structure or ground state is in some doubt; see the notes after the results.", "values": {"filled_shells": {"Am 6d": {"electrons_per_atom": 1.0, "centre_eV": -5.31, "lower_mark_eV": -6.9, "upper_mark_eV": -2.9}, "Am 5f": {"electrons_per_atom": 6.1, "centre_eV": -0.67, "lower_mark_eV": -2.8, "upper_mark_eV": -0.1}, "Mo 4d": {"electrons_per_atom": 3.4, "centre_eV": -5.77, "lower_mark_eV": -6.9, "upper_mark_eV": -4.2}, "O 2p": {"electrons_per_atom": 4.7, "centre_eV": -4.11, "lower_mark_eV": -6.5, "upper_mark_eV": -2.5}, "F 2p": {"electrons_per_atom": 5.4, "centre_eV": -5.53, "lower_mark_eV": -6.7, "upper_mark_eV": -5.0}}, "shares_within_0.3_eV_of_the_valence_band_top_percent": {"Am 5f": 89, "O 2p": 5, "Mo 4d": 4, "Am 6d": 1, "the rest": 2}, "shares_within_0.3_eV_of_the_conduction_band_bottom_percent": {"Am 5f": 90, "F 2p": 4, "O 2p": 2, "Mo 4d": 1, "the rest": 2}, "shares_of_the_highest_filled_state_percent": {"Am 5f": 87, "O 2p": 6, "Mo 4d": 3, "Am 6d": 1, "the rest": 2}, "shares_of_the_lowest_empty_state_percent": {"Am 5f": 90, "F 2p": 4, "O 2p": 2, "Mo 4d": 2, "the rest": 2}}, "structure": {"cell": {"a": 4.43, "b": 6.741, "c": 11.436, "beta": 90.67}, "sites": [["Am", "2e", 0, 0.1919, 0.25], ["Mo", "4g", 0.1053, 0.3393, 0.5957], ["O", "2e", 0, 0.5585, 0.25], ["O", "4g", 0.0024, 0.3538, 0.4365], ["O", "4g", 0.021, 0.0922, 0.6267], ["O", "4g", 0.4887, 0.3505, 0.5992], ["F", "2f", 0.5, 0.1951, 0.25]], "relaxed_in": "r²SCAN", "starting_structure": "a guess, made by putting other elements into another crystal's structure, with its cell estimated from like compounds, by learned potentials and a fit to DFT's volumes"}, "ground_state": {"method": "r²SCAN", "program": "our DFT code", "energy_above_hull_meV_per_atom": 19, "magnetic_order": "antiferromagnetic"}, "notes_on_the_results": {"notes": ["The remaining notes are on the crystal's structure and ground state.", "The ground state's band edges weren't searched for again with spin–orbit coupling, so its gap with that may be too wide."]}, "run_times": {"this_property": ["Our DFT code, r²SCAN single point with density of states (44 atoms, 60 k-points, 315-point k-mesh for the density of states, spin-polarised): 14 min on 16 vCPUs (Intel Xeon)."]}}